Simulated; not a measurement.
{"material": "Pd₂Ga on GaN(000-1)", "family": "contacts to nitride semiconductors", "design": {"semiconductor": "GaN", "face": "(000-1)", "contact": "Pd2Ga"}, "name": "Pd₂Ga on GaN(000-1)", "semiconductor": "GaN", "semiconductor_face": "(000-1)", "contact": "Pd2Ga", "contact_structure": "relaxed from COD 8102983", "contact_space_group": "Pnma", "spin": "none, so any magnetic order is left out", "terminating_element": null, "segregated_element": null, "method": "Periodic cells of alternating semiconductor and contact, each with two interfaces and its own orientation of the contact, which takes the strain. The learned potential PET-MAD chose each cell's endings and arrangement. Our DFT code then relaxed all but the semiconductor's middle in r²SCAN (PAW, 480 eV). A barrier joins r²SCAN's Fermi level to the bulk's HSE06 band edges through the electrostatic potential in that middle, with spin–orbit coupling in the valence edge. It is the named face's, and the interface energy is the mean of that face's and the opposite one's. The interface energy is against the bulk semiconductor and the strained contact, whose strain energy is the learned potential's, at the chemical potentials given, which are in the middle of any range that is left free, and against the pure element for any added atoms. That with no reservoir has each cell at the potentials that favour it least, of those that the two crystals allow. A relaxation has settled once its forces are under 0.12 eV/Å and the next step promises under 0.03 eV, or once they are under 0.35 eV/Å and two steps have gained under 0.03 eV.", "check_against_measurements": {"summary": "This method failed its comparison with measurements on such contacts. Against published electron barriers of 13 contacts on GaN and AlN, it was 1.16 eV off (root mean square), though studies of n-type and p-type layers differ by more than that among themselves. Within one study, the difference between two contacts was 1.00 eV off, which is worse than the 0.42 eV of predicting none. AlGaN₂, BN, most compounds and interface energies are unchecked. That comparison came before the search was made to favour stoichiometric faces, and a rerun of most of its cases was still worse than predicting none. The calculated gaps of GaN and AlN are 3.15 and 5.61 eV, against a measured 3.43 (Liu et al., MRS Proceedings) and 6.02 (Physical Review B 82, 075208, 2010). So these values are this method's, and aren't known to be a real contact's.", "properties": {}}, "notes": ["on this polar face the barrier is rough, as the potential's slope in the semiconductor's middle is followed in a straight line to the face", "every interface is clean and at 0 K; the search lets the outer 3 to 4 Å of each crystal mix, which for a reactive metal can take up most or all of the contact, as that may be only 11 Å thick", "the search is short and can miss the lowest arrangement, and the barriers have no image lowering or band bending", "the k-mesh is shifted to leave out the zone's centre, so states at a band's very edge aren't sampled; a negative barrier means that the Fermi level lies in the band, and its size is rough", "VASP supplied the band edges' small steps from the k-mesh to the true extrema, and the spin–orbit shift", "in choosing the cells, any more or less N than a stoichiometric face has was priced at whichever end of the semiconductor's range of chemical potentials favours it least", "the search could add or remove outer atoms, so the element that meets the contact needn't be the one that usually ends this face"], "electron_barrier_eV": 1.9, "hole_barrier_eV": 1.26, "hse06_band_gap_eV": 3.15, "interface_energy_J_per_m2": 1.68, "interface_energy_with_no_reservoir_J_per_m2": 1.87, "values_are": "means over the cells", "cells_without_a_result": 0, "barrier_standard_error_eV": 0.2, "barrier_standard_error_is": "from these cells' scatter", "chemical_potentials_against_the_elements_eV": {"Ga": -0.65, "N": -0.65, "Pd": -0.65}, "cells": [{"contact_face": "(001)", "contact_strains_percent": [4.9, -0.4], "area_angstrom2": 70.4, "formula": "Ga96N72Pd45", "electron_barrier_eV": 2.09, "hole_barrier_eV": 1.06, "interface_energy_J_per_m2": 1.74, "rough_electron_barrier_at_the_opposite_face_eV": 1.06, "k_mesh": [6, 2, 1], "largest_force_eV_per_angstrom": 0.092, "relaxation_settled": true, "thickest_mixed_layer_angstrom": 0.0, "contact_atoms": 69, "contact_atoms_over_3.6_angstrom_from_the_semiconductors": 48, "structure_from_the_learned_potential": {"lattice_angstrom": [[4.783, 2.761, 0.0], [-6.377, 11.045, 0.0], [-0.484, -1.407, 38.651]], "species": ["Pd", "Pd", "Pd", "Ga", "Ga", "Ga", "Pd", "Pd", "Pd", "Pd", "Pd", "Pd", "Ga", "Ga", "Ga", "Pd", "Pd", "Pd", "Ga", "Ga", "Ga", "Ga", "Ga", "Ga", "Ga", "Ga", "N", "N", "N", "N", "N", "N", "N", "N", "Ga", "Ga", "Ga", "Ga", "Ga", "Ga", "Ga", "Ga", "N", "N", "N", "N", "N", "N", "N", "N", "Ga", "Ga", "Ga", "Ga", "Ga", "Ga", "Ga", "Ga", "N", "N", "N", "N", "N", "N", "N", "N", "Ga", "Ga", "Ga", "Ga", "Ga", "Ga", "Ga", "Ga", "N", "N", "N", "N", "N", "N", "N", "N", "Ga", "Ga", "Ga", "Ga", "Ga", "Ga", "Ga", "Ga", "N", "N", "N", "N", "N", "N", "N", "N", "Ga", "Ga", "Ga", "Ga", "Ga", "Ga", "Ga", "Ga", "N", "N", "N", "N", "N", "N", "N", "N", "Ga", "Ga", "Ga", "Ga", "Ga", "Ga", "Ga", "Ga", "N", "N", "N", "N", "N", "N", "N", "N", "Ga", "Ga", "Ga", "Ga", "Ga", "Ga", "Ga", "Ga", "N", "N", "N", "N", "N", "N", "N", "N", "Ga", "Ga", "Ga", "Ga", "Ga", "Ga", "Ga", "Ga", "N", "N", "N", "N", "N", "N", "N", "N", "Ga", "Ga", "Ga", "Pd", "Pd", "Pd", "Pd", "Pd", "Pd", "Ga", "Ga", "Ga", "Pd", "Pd", "Pd", "Pd", "Pd", "Pd", "Ga", "Ga", "Ga", "Pd", "Pd", "Pd", "Pd", "Pd", "Pd", "Ga", "Ga", "Ga", "Pd", "Pd", "Pd", "Pd", "Pd", "Pd", "Ga", "Ga", "Ga", "Pd", "Pd", "Pd", "Pd", "Pd", "Pd", "Ga", "Ga", "Ga", "Pd", "Pd", "Pd"], "cartesian_positions_angstrom": [[-1.038, 3.577, -15.676], [-5.32, 10.985, -15.671], [-3.161, 7.292, -15.654], [-0.878, 6.112, -14.974], [-3.039, 9.858, -14.982], [1.193, 2.441, -14.924], [3.314, 3.659, -14.571], [1.216, 7.378, -14.545], [-0.899, 11.046, -14.523], [-1.36, 8.32, -13.449], [0.748, 4.626, -13.4], [-3.515, 12.019, -13.4], [-1.859, 3.183, -13.324], [-6.047, 10.486, -13.301], [-3.955, 6.841, -13.251], [-1.727, 5.664, -12.703], [-3.813, 9.356, -12.696], [0.248, 1.918, -12.649], [-1.581, 8.284, -10.876], [-3.205, 11.083, -10.824], [0.025, 5.482, -10.803], [-1.548, 2.743, -10.686], [0.009, 0.042, -10.681], [1.57, 2.746, -10.668], [1.618, 8.28, -10.626], [0.009, 11.06, -10.619], [-3.143, 9.223, -10.069], [-1.555, 6.468, -10.062], [0.002, 9.2, -10.089], [1.6, 6.416, -10.095], [-1.611, 11.977, -10.094], [3.159, 3.662, -10.055], [-4.766, 11.954, -10.003], [0.001, 3.691, -9.999], [-3.17, 9.209, -8.102], [-1.579, 6.451, -8.098], [-0.006, 9.197, -8.101], [-1.607, 11.963, -8.103], [1.589, 6.428, -8.102], [3.176, 3.672, -8.072], [-4.775, 11.955, -8.06], [-0.002, 3.686, -8.056], [-4.781, 8.284, -7.494], [-3.184, 5.518, -7.492], [-1.59, 8.284, -7.465], [-1.601, 13.798, -7.466], [3.18, 5.516, -7.464], [-3.18, 11.037, -7.455], [0.0, 5.528, -7.454], [1.589, 2.754, -7.446], [-4.78, 8.284, -5.517], [-3.184, 11.042, -5.497], [-3.186, 5.522, -5.516], [-1.592, 8.284, -5.503], [-1.598, 2.76, -5.5], [0.001, 5.526, -5.496], [-0.001, -0.004, -5.501], [1.593, 2.759, -5.49], [-1.59, 11.962, -4.876], [-4.783, 11.96, -4.874], [0.003, 9.205, -4.883], [-3.188, 9.2, -4.877], [1.594, 6.446, -4.876], [-1.596, 6.443, -4.877], [3.189, 3.68, -4.873], [-0.003, 3.681, -4.874], [-1.594, 11.965, -2.917], [-4.783, 11.965, -2.917], [0.0, 9.204, -2.917], [-3.188, 9.204, -2.917], [1.594, 6.443, -2.917], [-1.594, 6.443, -2.917], [3.188, 3.682, -2.917], [0.0, 3.682, -2.917], [-4.783, 8.284, -2.277], [-3.188, 11.045, -2.277], [-3.188, 5.522, -2.277], [-1.594, 8.284, -2.277], [-1.594, 2.761, -2.277], [0.0, 5.522, -2.277], [0.0, 0.0, -2.277], [1.594, 2.761, -2.277], [-4.783, 8.284, -0.32], [-3.188, 11.045, -0.32], [-3.188, 5.522, -0.32], [-1.594, 8.284, -0.32], [-1.594, 2.761, -0.32], [0.0, 5.522, -0.32], [0.0, 0.0, -0.32], [1.594, 2.761, -0.32], [-1.594, 11.965, 0.32], [-4.783, 11.965, 0.32], [0.0, 9.204, 0.32], [-3.188, 9.204, 0.32], [1.594, 6.443, 0.32], [-1.594, 6.443, 0.32], [3.188, 3.682, 0.32], [0.0, 3.682, 0.32], [-1.594, 11.965, 2.277], [-4.783, 11.965, 2.277], [0.0, 9.204, 2.277], [-3.188, 9.204, 2.277], [1.594, 6.443, 2.277], [-1.594, 6.443, 2.277], [3.188, 3.682, 2.277], [0.0, 3.682, 2.277], [-4.783, 8.284, 2.917], [-3.188, 11.045, 2.917], [-3.188, 5.522, 2.917], [-1.594, 8.284, 2.917], [-1.594, 2.761, 2.917], [0.0, 5.522, 2.917], [0.0, 0.0, 2.917], [1.594, 2.761, 2.917], [-4.78, 8.282, 4.865], [-3.185, 11.049, 4.873], [-3.188, 5.526, 4.881], [-1.589, 8.281, 4.87], [-1.593, 2.763, 4.881], [-0.001, 5.524, 4.876], [-0.002, 0.006, 4.865], [1.592, 2.77, 4.869], [-1.585, 11.973, 5.492], [-4.786, 11.973, 5.49], [-0.005, 9.207, 5.512], [-3.186, 9.201, 5.49], [1.591, 6.443, 5.505], [-1.593, 6.446, 5.52], [3.186, 3.679, 5.512], [0.002, 3.685, 5.52], [1.578, 0.932, 7.44], [-3.189, 9.19, 7.44], [-1.56, 11.989, 7.445], [3.185, 3.677, 7.476], [0.004, 3.684, 7.488], [-0.008, 9.209, 7.476], [-1.594, 6.45, 7.488], [1.58, 6.438, 7.466], [-3.177, 11.055, 7.985], [-1.601, 2.764, 8.07], [-3.192, 5.521, 8.071], [0.003, 0.013, 8.103], [-4.773, 8.286, 8.104], [-0.012, 5.519, 8.135], [-1.611, 8.3, 8.129], [1.597, 2.744, 8.13], [-3.12, 11.089, 9.883], [3.137, 5.532, 10.023], [1.572, 8.242, 10.024], [0.005, 0.028, 10.096], [-1.621, 8.374, 10.11], [-4.759, 8.282, 10.097], [1.654, 2.7, 10.111], [0.024, 5.541, 10.122], [-1.584, 11.976, 10.597], [1.592, 6.446, 10.696], [3.186, 3.709, 10.661], [0.019, 9.196, 10.662], [0.01, 3.638, 10.66], [-1.631, 6.482, 10.659], [-4.713, 11.862, 10.733], [-3.245, 9.324, 10.732], [-4.098, 10.533, 12.216], [-1.984, 6.659, 12.513], [-0.022, 3.25, 12.515], [2.704, 4.449, 12.679], [0.413, 8.421, 12.68], [-1.567, 11.989, 12.722], [-3.65, 8.318, 13.622], [0.58, 0.983, 13.627], [-1.707, 4.552, 13.825], [0.906, 6.057, 13.823], [3.1, 2.365, 13.913], [-1.193, 9.803, 13.916], [-3.393, 10.94, 14.658], [0.899, 3.635, 14.763], [-1.194, 7.26, 14.762], [-0.978, 12.334, 15.344], [1.144, 8.689, 15.359], [3.304, 4.951, 15.359], [0.71, 1.024, 16.125], [-1.379, 4.739, 16.255], [-3.553, 8.406, 16.119], [2.915, 2.296, 16.43], [0.841, 6.019, 16.429], [-1.35, 9.674, 16.431], [0.251, 3.202, 17.481], [-1.897, 6.92, 17.478], [-4.013, 10.581, 17.446], [2.468, 4.494, 17.733], [0.332, 8.19, 17.736], [-1.794, 11.863, 17.738], [-0.115, 0.549, 18.52], [-2.254, 4.234, 18.561], [-4.377, 7.926, 18.509], [2.28, 1.932, 19.174], [0.145, 5.62, 19.172], [-1.978, 9.308, 19.181], [0.078, 3.122, 19.986], [-2.05, 6.808, 19.983], [-4.178, 10.485, 19.964], [2.62, 4.587, 20.246], [0.491, 8.276, 20.252], [-1.629, 11.952, 20.25], [0.51, 0.915, 21.243], [-1.63, 4.597, 21.238], [-3.762, 8.269, 21.223], [3.075, 2.395, 21.573], [0.945, 6.082, 21.581], [-1.182, 9.76, 21.596], [0.842, 3.573, 22.396], [-1.273, 7.26, 22.4], [-3.404, 10.916, 22.391]]}, "structure_relaxed_in_r2scan": {"lattice_angstrom": [[4.783, 2.761, 0.0], [-6.377, 11.045, 0.0], [-0.48, -1.404, 38.646]], "species": ["Pd", "Pd", "Pd", "Ga", "Ga", "Ga", "Pd", "Pd", "Pd", "Pd", "Pd", "Pd", "Ga", "Ga", "Ga", "Pd", "Pd", "Pd", "Ga", "Ga", "Ga", "Ga", "Ga", "Ga", "Ga", "Ga", "N", "N", "N", "N", "N", "N", "N", "N", "Ga", "Ga", "Ga", "Ga", "Ga", "Ga", "Ga", "Ga", "N", "N", "N", "N", "N", "N", "N", "N", "Ga", "Ga", "Ga", "Ga", "Ga", "Ga", "Ga", "Ga", "N", "N", "N", "N", "N", "N", "N", "N", "Ga", "Ga", "Ga", "Ga", "Ga", "Ga", "Ga", "Ga", "N", "N", "N", "N", "N", "N", "N", "N", "Ga", "Ga", "Ga", "Ga", "Ga", "Ga", "Ga", "Ga", "N", "N", "N", "N", "N", "N", "N", "N", "Ga", "Ga", "Ga", "Ga", "Ga", "Ga", "Ga", "Ga", "N", "N", "N", "N", "N", "N", "N", "N", "Ga", "Ga", "Ga", "Ga", "Ga", "Ga", "Ga", "Ga", "N", "N", "N", "N", "N", "N", "N", "N", "Ga", "Ga", "Ga", "Ga", "Ga", "Ga", "Ga", "Ga", "N", "N", "N", "N", "N", "N", "N", "N", "Ga", "Ga", "Ga", "Ga", "Ga", "Ga", "Ga", "Ga", "N", "N", "N", "N", "N", "N", "N", "N", "Ga", "Ga", "Ga", "Pd", "Pd", "Pd", "Pd", "Pd", "Pd", "Ga", "Ga", "Ga", "Pd", "Pd", "Pd", "Pd", "Pd", "Pd", "Ga", "Ga", "Ga", "Pd", "Pd", "Pd", "Pd", "Pd", "Pd", "Ga", "Ga", "Ga", "Pd", "Pd", "Pd", "Pd", "Pd", "Pd", "Ga", "Ga", "Ga", "Pd", "Pd", "Pd", "Pd", "Pd", "Pd", "Ga", "Ga", "Ga", "Pd", "Pd", "Pd"], "cartesian_positions_angstrom": [[-1.051, 3.564, -15.658], [-5.335, 10.98, -15.649], [-3.181, 7.282, -15.635], [-0.877, 6.123, -14.965], [-3.031, 9.853, -14.976], [1.197, 2.447, -14.913], [3.316, 3.665, -14.56], [1.214, 7.369, -14.524], [-0.916, 11.048, -14.498], [-1.369, 8.319, -13.432], [0.713, 4.614, -13.354], [-3.542, 12.003, -13.359], [-1.877, 3.164, -13.319], [-6.075, 10.481, -13.299], [-3.965, 6.835, -13.273], [-1.748, 5.68, -12.698], [-3.819, 9.332, -12.69], [0.258, 1.922, -12.637], [-1.589, 8.277, -10.881], [-3.204, 11.099, -10.842], [0.04, 5.478, -10.829], [-1.53, 2.758, -10.707], [0.028, 0.051, -10.704], [1.588, 2.759, -10.686], [1.615, 8.28, -10.647], [0.004, 11.057, -10.638], [-3.147, 9.23, -10.081], [-1.549, 6.463, -10.069], [-0.002, 9.199, -10.096], [1.608, 6.422, -10.095], [-1.604, 11.983, -10.094], [3.178, 3.674, -10.055], [-4.754, 11.968, -9.998], [0.017, 3.699, -9.993], [-3.175, 9.215, -8.116], [-1.577, 6.446, -8.113], [-0.006, 9.197, -8.117], [-1.607, 11.969, -8.118], [1.592, 6.428, -8.118], [3.182, 3.677, -8.089], [-4.774, 11.963, -8.067], [0.004, 3.687, -8.064], [-4.781, 8.286, -7.494], [-3.185, 5.519, -7.491], [-1.593, 8.284, -7.472], [-1.598, 13.802, -7.462], [3.183, 5.519, -7.46], [-3.178, 11.04, -7.453], [0.004, 5.53, -7.45], [1.596, 2.759, -7.437], [-4.782, 8.283, -5.523], [-3.183, 11.042, -5.501], [-3.188, 5.522, -5.522], [-1.594, 8.284, -5.512], [-1.598, 2.76, -5.504], [0.001, 5.527, -5.5], [-0.001, -0.004, -5.505], [1.595, 2.76, -5.492], [-1.589, 11.963, -4.874], [-4.781, 11.961, -4.872], [0.002, 9.205, -4.883], [-3.189, 9.2, -4.877], [1.596, 6.448, -4.873], [-1.597, 6.444, -4.877], [3.192, 3.682, -4.869], [-0.002, 3.683, -4.872], [-1.594, 11.965, -2.917], [-4.783, 11.965, -2.917], [0.0, 9.204, -2.917], [-3.188, 9.204, -2.917], [1.594, 6.443, -2.917], [-1.594, 6.443, -2.917], [3.188, 3.682, -2.917], [0.0, 3.682, -2.917], [-4.783, 8.284, -2.277], [-3.188, 11.045, -2.277], [-3.188, 5.522, -2.277], [-1.594, 8.284, -2.277], [-1.594, 2.761, -2.277], [0.0, 5.522, -2.277], [0.0, 0.0, -2.277], [1.594, 2.761, -2.277], [-4.783, 8.284, -0.32], [-3.188, 11.045, -0.32], [-3.188, 5.522, -0.32], [-1.594, 8.284, -0.32], [-1.594, 2.761, -0.32], [0.0, 5.522, -0.32], [0.0, 0.0, -0.32], [1.594, 2.761, -0.32], [-1.594, 11.965, 0.32], [-4.783, 11.965, 0.32], [0.0, 9.204, 0.32], [-3.188, 9.204, 0.32], [1.594, 6.443, 0.32], [-1.594, 6.443, 0.32], [3.188, 3.682, 0.32], [0.0, 3.682, 0.32], [-1.594, 11.965, 2.277], [-4.783, 11.965, 2.277], [0.0, 9.204, 2.277], [-3.188, 9.204, 2.277], [1.594, 6.443, 2.277], [-1.594, 6.443, 2.277], [3.188, 3.682, 2.277], [0.0, 3.682, 2.277], [-4.783, 8.284, 2.917], [-3.188, 11.045, 2.917], [-3.188, 5.522, 2.917], [-1.594, 8.284, 2.917], [-1.594, 2.761, 2.917], [0.0, 5.522, 2.917], [0.0, 0.0, 2.917], [1.594, 2.761, 2.917], [-4.782, 8.279, 4.868], [-3.187, 11.047, 4.876], [-3.189, 5.523, 4.884], [-1.591, 8.279, 4.873], [-1.595, 2.762, 4.884], [-0.004, 5.522, 4.879], [-0.005, 0.005, 4.868], [1.591, 2.768, 4.873], [-1.585, 11.972, 5.488], [-4.788, 11.971, 5.486], [-0.004, 9.204, 5.509], [-3.187, 9.199, 5.485], [1.589, 6.441, 5.505], [-1.593, 6.445, 5.518], [3.185, 3.68, 5.509], [0.002, 3.684, 5.518], [1.576, 0.928, 7.436], [-3.193, 9.187, 7.435], [-1.564, 11.985, 7.442], [3.184, 3.674, 7.475], [0.003, 3.681, 7.488], [-0.01, 9.207, 7.475], [-1.595, 6.448, 7.488], [1.58, 6.437, 7.466], [-3.18, 11.051, 7.977], [-1.601, 2.762, 8.071], [-3.193, 5.518, 8.072], [0.001, 0.01, 8.098], [-4.775, 8.282, 8.098], [-0.011, 5.518, 8.135], [-1.614, 8.298, 8.122], [1.595, 2.741, 8.124], [-3.127, 11.082, 9.876], [3.142, 5.522, 10.026], [1.568, 8.246, 10.027], [-0.002, 0.016, 10.091], [-1.632, 8.375, 10.103], [-4.772, 8.278, 10.092], [1.652, 2.688, 10.105], [0.02, 5.536, 10.123], [-1.6, 11.965, 10.592], [1.592, 6.442, 10.694], [3.18, 3.698, 10.665], [0.008, 9.192, 10.663], [0.012, 3.632, 10.662], [-1.634, 6.482, 10.659], [-4.717, 11.851, 10.722], [-3.258, 9.322, 10.725], [-4.116, 10.522, 12.218], [-2.001, 6.671, 12.508], [-0.015, 3.226, 12.513], [2.693, 4.486, 12.66], [0.438, 8.392, 12.662], [-1.569, 11.991, 12.716], [-3.647, 8.315, 13.658], [0.579, 0.982, 13.666], [-1.682, 4.561, 13.827], [0.929, 6.072, 13.877], [3.114, 2.394, 13.92], [-1.163, 9.802, 13.918], [-3.37, 10.955, 14.634], [0.906, 3.65, 14.742], [-1.182, 7.26, 14.735], [-0.944, 12.353, 15.352], [1.166, 8.699, 15.374], [3.327, 4.966, 15.376], [0.739, 1.035, 16.166], [-1.361, 4.75, 16.281], [-3.531, 8.421, 16.158], [2.929, 2.296, 16.42], [0.843, 6.025, 16.436], [-1.349, 9.685, 16.415], [0.265, 3.207, 17.508], [-1.883, 6.93, 17.499], [-4.003, 10.586, 17.492], [2.464, 4.487, 17.72], [0.318, 8.196, 17.726], [-1.797, 11.856, 17.72], [-0.127, 0.538, 18.512], [-2.269, 4.23, 18.542], [-4.393, 7.92, 18.496], [2.272, 1.929, 19.202], [0.135, 5.611, 19.201], [-1.989, 9.304, 19.213], [0.054, 3.114, 20.016], [-2.078, 6.789, 20.004], [-4.197, 10.471, 20.004], [2.616, 4.592, 20.232], [0.482, 8.266, 20.236], [-1.638, 11.954, 20.238], [0.518, 0.924, 21.262], [-1.633, 4.588, 21.258], [-3.772, 8.268, 21.238], [3.096, 2.414, 21.579], [0.958, 6.094, 21.593], [-1.159, 9.768, 21.611], [0.84, 3.576, 22.412], [-1.277, 7.259, 22.394], [-3.399, 10.918, 22.406]]}}, {"contact_face": "(100)", "contact_strains_percent": [4.1, -6.3], "area_angstrom2": 61.6, "formula": "Ga87N63Pd42", "electron_barrier_eV": 1.7, "hole_barrier_eV": 1.45, "interface_energy_J_per_m2": 1.62, "rough_electron_barrier_at_the_opposite_face_eV": 0.9, "k_mesh": [4, 4, 1], "largest_force_eV_per_angstrom": 0.06, "relaxation_settled": true, "thickest_mixed_layer_angstrom": 0.0, "contact_atoms": 66, "contact_atoms_over_3.6_angstrom_from_the_semiconductors": 50, "structure_from_the_learned_potential": {"lattice_angstrom": [[6.377, 5.523, 0.0], [-7.971, 2.761, 0.0], [-1.935, 2.564, 39.711]], "species": ["Pd", "Pd", "Ga", "Ga", "Pd", "Pd", "Pd", "Pd", "Ga", "Ga", "Pd", "Ga", "Ga", "Pd", "Pd", "Pd", "Ga", "Ga", "Ga", "Ga", "Ga", "Ga", "Ga", "N", "N", "N", "N", "N", "N", "N", "Ga", "Ga", "Ga", "Ga", "Ga", "Ga", "Ga", "N", "N", "N", "N", "N", "N", "N", "Ga", "Ga", "Ga", "Ga", "Ga", "Ga", "Ga", "N", "N", "N", "N", "N", "N", "N", "Ga", "Ga", "Ga", "Ga", "Ga", "Ga", "Ga", "N", "N", "N", "N", "N", "N", "N", "Ga", "Ga", "Ga", "Ga", "Ga", "Ga", "Ga", "N", "N", "N", "N", "N", "N", "N", "Ga", "Ga", "Ga", "Ga", "Ga", "Ga", "Ga", "N", "N", "N", "N", "N", "N", "N", "Ga", "Ga", "Ga", "Ga", "Ga", "Ga", "Ga", "N", "N", "N", "N", "N", "N", "N", "Ga", "Ga", "Ga", "Ga", "Ga", "Ga", "Ga", "N", "N", "N", "N", "N", "N", "N", "Ga", "Ga", "Ga", "Ga", "Ga", "Ga", "Ga", "N", "N", "N", "N", "N", "N", "N", "Ga", "Ga", "Ga", "Ga", "Pd", "Pd", "Pd", "Pd", "Pd", "Pd", "Pd", "Pd", "Ga", "Ga", "Ga", "Ga", "Pd", "Pd", "Pd", "Pd", "Pd", "Pd", "Pd", "Pd", "Ga", "Ga", "Ga", "Ga", "Pd", "Pd", "Pd", "Pd", "Pd", "Pd", "Pd", "Pd", "Ga", "Ga", "Ga", "Ga", "Pd", "Pd", "Pd", "Pd", "Pd", "Pd", "Pd", "Pd", "Ga", "Ga"], "cartesian_positions_angstrom": [[2.417, 5.94, -15.693], [-0.747, 3.242, -15.705], [4.032, 4.122, -15.647], [0.86, 1.398, -15.594], [-5.515, 2.415, -14.513], [-2.474, 5.112, -14.522], [1.74, 3.531, -14.358], [-1.503, 0.875, -14.323], [-1.511, 7.322, -13.378], [-4.696, 4.583, -13.342], [0.061, 5.477, -13.388], [2.427, 5.961, -13.181], [-0.721, 3.186, -13.174], [-3.156, 2.734, -12.935], [4.088, 4.121, -12.849], [0.884, 1.344, -12.837], [0.006, 5.518, -10.837], [-4.715, 2.75, -10.712], [-1.646, 2.751, -10.697], [0.013, 0.031, -10.712], [1.554, 2.713, -10.686], [3.223, 5.476, -10.688], [-3.206, 5.57, -10.686], [-1.578, 6.457, -10.097], [1.608, 6.424, -10.092], [-0.024, 3.68, -10.082], [-6.326, 3.635, -10.03], [3.13, 3.648, -10.017], [-1.591, 0.916, -10.043], [-3.183, 3.74, -10.02], [1.593, 6.435, -8.113], [-1.584, 6.442, -8.114], [-0.006, 3.684, -8.108], [-1.592, 0.917, -8.08], [-6.363, 3.666, -8.063], [-3.187, 3.694, -8.06], [3.172, 3.67, -8.055], [-7.969, 2.753, -7.469], [1.577, 2.75, -7.46], [3.184, 5.519, -7.469], [0.001, 5.52, -7.478], [-3.183, 5.535, -7.462], [-4.771, 2.747, -7.46], [-1.593, 2.761, -7.467], [-4.779, 2.756, -5.497], [-3.184, 5.527, -5.498], [-1.591, 2.761, -5.503], [0.001, 5.522, -5.512], [0.0, -0.004, -5.504], [1.588, 2.759, -5.497], [3.186, 5.524, -5.504], [-6.377, 3.678, -4.877], [3.186, 3.681, -4.878], [-3.187, 3.682, -4.877], [-1.59, 6.441, -4.875], [-1.594, 0.918, -4.878], [-0.002, 3.684, -4.876], [1.592, 6.439, -4.875], [-6.377, 3.682, -2.917], [3.188, 3.682, -2.917], [-3.188, 3.682, -2.917], [-1.594, 6.443, -2.917], [-1.594, 0.92, -2.917], [0.0, 3.682, -2.917], [1.594, 6.443, -2.917], [-4.783, 2.761, -2.277], [-3.188, 5.522, -2.277], [-1.594, 2.761, -2.277], [0.0, 5.522, -2.277], [0.0, 0.0, -2.277], [1.594, 2.761, -2.277], [3.188, 5.522, -2.277], [-4.783, 2.761, -0.32], [-3.188, 5.522, -0.32], [-1.594, 2.761, -0.32], [0.0, 5.522, -0.32], [0.0, 0.0, -0.32], [1.594, 2.761, -0.32], [3.188, 5.522, -0.32], [-6.377, 3.682, 0.32], [3.188, 3.682, 0.32], [-3.188, 3.682, 0.32], [-1.594, 6.443, 0.32], [-1.594, 0.92, 0.32], [0.0, 3.682, 0.32], [1.594, 6.443, 0.32], [-6.377, 3.682, 2.277], [3.188, 3.682, 2.277], [-3.188, 3.682, 2.277], [-1.594, 6.443, 2.277], [-1.594, 0.92, 2.277], [0.0, 3.682, 2.277], [1.594, 6.443, 2.277], [-4.783, 2.761, 2.917], [-3.188, 5.522, 2.917], [-1.594, 2.761, 2.917], [0.0, 5.522, 2.917], [0.0, 0.0, 2.917], [1.594, 2.761, 2.917], [3.188, 5.522, 2.917], [-4.783, 2.763, 4.869], [-3.192, 5.527, 4.871], [-1.59, 2.763, 4.868], [0.004, 5.524, 4.869], [0.002, 0.005, 4.87], [1.593, 2.766, 4.869], [3.188, 5.523, 4.87], [-6.374, 3.688, 5.506], [3.181, 3.684, 5.516], [-3.186, 3.681, 5.494], [-1.592, 6.444, 5.495], [-1.597, 0.922, 5.505], [0.0, 3.685, 5.515], [1.596, 6.445, 5.51], [-3.188, 3.677, 7.443], [-1.592, 6.445, 7.445], [-1.593, 0.919, 7.457], [0.002, 3.686, 7.472], [-6.374, 3.699, 7.462], [1.603, 6.452, 7.465], [3.171, 3.68, 7.477], [-1.59, 8.285, 8.062], [-3.191, 5.517, 8.058], [-4.782, 2.771, 8.084], [-1.595, 2.76, 8.095], [0.007, 5.534, 8.094], [1.576, 2.769, 8.145], [3.194, 5.522, 8.117], [-1.546, 8.27, 10.007], [-3.163, 5.489, 9.997], [-4.785, 2.815, 10.045], [-1.609, 2.764, 10.048], [0.01, 5.582, 10.045], [3.211, 5.517, 10.076], [1.532, 2.742, 10.137], [-1.621, 6.445, 10.616], [3.178, 3.642, 10.644], [-6.382, 3.666, 10.694], [-1.548, 0.918, 10.66], [-3.178, 3.674, 10.674], [1.633, 6.476, 10.669], [-0.055, 3.752, 10.724], [3.461, 3.355, 12.5], [-1.154, 0.722, 12.547], [-0.675, 4.21, 12.528], [1.763, 6.833, 12.578], [-2.017, 6.548, 12.759], [-3.223, 3.752, 12.862], [-6.359, 3.162, 12.893], [3.308, 5.37, 13.98], [0.061, 2.396, 13.974], [0.143, 5.928, 14.242], [-5.021, 5.109, 14.659], [5.945, 5.433, 15.097], [-2.362, 2.148, 14.854], [1.467, 4.179, 15.389], [-2.606, 5.736, 15.15], [-5.888, 2.85, 15.357], [-1.048, 3.979, 15.904], [2.082, 6.624, 16.093], [0.819, 1.925, 16.667], [3.833, 4.432, 16.637], [-0.579, 6.493, 16.964], [-3.743, 3.797, 16.794], [1.234, 4.485, 17.903], [-1.957, 1.705, 17.475], [2.822, 2.617, 18.073], [5.947, 5.434, 17.999], [-1.19, 3.979, 18.379], [-4.309, 1.274, 18.548], [-2.739, 5.834, 18.697], [-5.954, 3.061, 18.651], [0.236, 2.267, 19.462], [3.583, 5.107, 19.46], [-0.134, 6.004, 19.757], [-3.22, 3.216, 19.715], [2.966, 2.469, 20.564], [6.157, 5.236, 20.607], [1.373, 4.289, 20.826], [-1.802, 1.539, 20.986], [-2.622, 5.688, 21.225], [-5.795, 2.939, 21.197], [-1.017, 3.859, 21.504], [2.155, 6.607, 21.432], [0.703, 1.9, 22.278], [3.851, 4.653, 22.276], [-0.408, 6.375, 22.502], [-3.638, 3.633, 22.506], [1.286, 4.415, 23.464], [-1.911, 1.702, 23.604], [2.868, 2.572, 23.889], [6.044, 5.366, 23.54]]}, "structure_relaxed_in_r2scan": {"lattice_angstrom": [[6.377, 5.523, 0.0], [-7.971, 2.761, 0.0], [-1.901, 2.545, 39.698]], "species": ["Pd", "Pd", "Ga", "Ga", "Pd", "Pd", "Pd", "Pd", "Ga", "Ga", "Pd", "Ga", "Ga", "Pd", "Pd", "Pd", "Ga", "Ga", "Ga", "Ga", "Ga", "Ga", "Ga", "N", "N", "N", "N", "N", "N", "N", "Ga", "Ga", "Ga", "Ga", "Ga", "Ga", "Ga", "N", "N", "N", "N", "N", "N", "N", "Ga", "Ga", "Ga", "Ga", "Ga", "Ga", "Ga", "N", "N", "N", "N", "N", "N", "N", "Ga", "Ga", "Ga", "Ga", "Ga", "Ga", "Ga", "N", "N", "N", "N", "N", "N", "N", "Ga", "Ga", "Ga", "Ga", "Ga", "Ga", "Ga", "N", "N", "N", "N", "N", "N", "N", "Ga", "Ga", "Ga", "Ga", "Ga", "Ga", "Ga", "N", "N", "N", "N", "N", "N", "N", "Ga", "Ga", "Ga", "Ga", "Ga", "Ga", "Ga", "N", "N", "N", "N", "N", "N", "N", "Ga", "Ga", "Ga", "Ga", "Ga", "Ga", "Ga", "N", "N", "N", "N", "N", "N", "N", "Ga", "Ga", "Ga", "Ga", "Ga", "Ga", "Ga", "N", "N", "N", "N", "N", "N", "N", "Ga", "Ga", "Ga", "Ga", "Pd", "Pd", "Pd", "Pd", "Pd", "Pd", "Pd", "Pd", "Ga", "Ga", "Ga", "Ga", "Pd", "Pd", "Pd", "Pd", "Pd", "Pd", "Pd", "Pd", "Ga", "Ga", "Ga", "Ga", "Pd", "Pd", "Pd", "Pd", "Pd", "Pd", "Pd", "Pd", "Ga", "Ga", "Ga", "Ga", "Pd", "Pd", "Pd", "Pd", "Pd", "Pd", "Pd", "Pd", "Ga", "Ga"], "cartesian_positions_angstrom": [[2.415, 5.943, -15.648], [-0.777, 3.24, -15.669], [4.019, 4.122, -15.679], [0.851, 1.404, -15.631], [-5.527, 2.423, -14.502], [-2.511, 5.13, -14.522], [1.724, 3.502, -14.313], [-1.495, 0.854, -14.302], [-1.512, 7.324, -13.387], [-4.691, 4.575, -13.343], [0.035, 5.469, -13.4], [2.405, 5.923, -13.166], [-0.734, 3.172, -13.158], [-3.175, 2.706, -12.949], [4.102, 4.105, -12.823], [0.891, 1.336, -12.814], [0.006, 5.517, -10.86], [-4.688, 2.752, -10.76], [-1.649, 2.754, -10.718], [0.009, 0.031, -10.717], [1.556, 2.711, -10.69], [3.222, 5.471, -10.694], [-3.212, 5.581, -10.683], [-1.576, 6.458, -10.1], [1.607, 6.43, -10.104], [-0.019, 3.68, -10.086], [-6.314, 3.627, -10.047], [3.125, 3.649, -10.001], [-1.592, 0.92, -10.043], [-3.175, 3.751, -10.017], [1.594, 6.441, -8.132], [-1.582, 6.446, -8.123], [-0.005, 3.687, -8.119], [-1.592, 0.923, -8.088], [-6.36, 3.669, -8.082], [-3.185, 3.701, -8.071], [3.173, 3.675, -8.055], [-7.965, 2.759, -7.472], [1.577, 2.751, -7.459], [3.184, 5.527, -7.468], [0.004, 5.525, -7.48], [-3.18, 5.542, -7.456], [-4.77, 2.752, -7.462], [-1.592, 2.766, -7.465], [-4.779, 2.757, -5.503], [-3.183, 5.529, -5.499], [-1.591, 2.763, -5.506], [0.002, 5.524, -5.516], [0.002, -0.003, -5.509], [1.587, 2.759, -5.5], [3.186, 5.527, -5.507], [-6.375, 3.679, -4.876], [3.186, 3.683, -4.878], [-3.187, 3.684, -4.877], [-1.588, 6.444, -4.874], [-1.592, 0.92, -4.879], [-0.001, 3.686, -4.875], [1.593, 6.442, -4.874], [-6.377, 3.682, -2.917], [3.188, 3.682, -2.917], [-3.188, 3.682, -2.917], [-1.594, 6.443, -2.917], [-1.594, 0.92, -2.917], [0.0, 3.682, -2.917], [1.594, 6.443, -2.917], [-4.783, 2.761, -2.277], [-3.188, 5.522, -2.277], [-1.594, 2.761, -2.277], [0.0, 5.522, -2.277], [0.0, 0.0, -2.277], [1.594, 2.761, -2.277], [3.188, 5.522, -2.277], [-4.783, 2.761, -0.32], [-3.188, 5.522, -0.32], [-1.594, 2.761, -0.32], [0.0, 5.522, -0.32], [0.0, 0.0, -0.32], [1.594, 2.761, -0.32], [3.188, 5.522, -0.32], [-6.377, 3.682, 0.32], [3.188, 3.682, 0.32], [-3.188, 3.682, 0.32], [-1.594, 6.443, 0.32], [-1.594, 0.92, 0.32], [0.0, 3.682, 0.32], [1.594, 6.443, 0.32], [-6.377, 3.682, 2.277], [3.188, 3.682, 2.277], [-3.188, 3.682, 2.277], [-1.594, 6.443, 2.277], [-1.594, 0.92, 2.277], [0.0, 3.682, 2.277], [1.594, 6.443, 2.277], [-4.783, 2.761, 2.917], [-3.188, 5.522, 2.917], [-1.594, 2.761, 2.917], [0.0, 5.522, 2.917], [0.0, 0.0, 2.917], [1.594, 2.761, 2.917], [3.188, 5.522, 2.917], [-4.786, 2.763, 4.872], [-3.195, 5.526, 4.875], [-1.595, 2.763, 4.87], [0.0, 5.524, 4.872], [-0.002, 0.005, 4.873], [1.59, 2.767, 4.872], [3.185, 5.523, 4.873], [-6.378, 3.69, 5.504], [3.179, 3.685, 5.518], [-3.189, 3.681, 5.495], [-1.595, 6.445, 5.494], [-1.6, 0.923, 5.505], [-0.004, 3.685, 5.513], [1.595, 6.445, 5.51], [-3.193, 3.677, 7.444], [-1.596, 6.448, 7.445], [-1.599, 0.922, 7.46], [-0.006, 3.69, 7.473], [-6.382, 3.7, 7.461], [1.6, 6.452, 7.468], [3.164, 3.682, 7.482], [-1.597, 8.287, 8.06], [-3.196, 5.519, 8.054], [-4.788, 2.773, 8.082], [-1.601, 2.763, 8.101], [0.003, 5.538, 8.095], [1.566, 2.769, 8.142], [3.191, 5.524, 8.124], [-1.558, 8.267, 10.012], [-3.162, 5.49, 9.996], [-4.796, 2.819, 10.046], [-1.621, 2.767, 10.061], [0.001, 5.591, 10.05], [3.209, 5.518, 10.087], [1.518, 2.739, 10.133], [-1.629, 6.449, 10.621], [3.168, 3.638, 10.642], [-6.395, 3.664, 10.698], [-1.549, 0.923, 10.681], [-3.195, 3.68, 10.681], [1.631, 6.479, 10.679], [-0.063, 3.762, 10.733], [3.448, 3.286, 12.478], [-1.141, 0.705, 12.556], [-0.688, 4.237, 12.527], [1.775, 6.859, 12.575], [-2.068, 6.529, 12.798], [-3.198, 3.695, 12.886], [-6.398, 3.158, 12.9], [3.306, 5.349, 13.939], [0.059, 2.43, 13.974], [0.147, 5.962, 14.214], [-5.038, 5.126, 14.627], [5.928, 5.472, 15.104], [-2.317, 2.092, 14.861], [1.468, 4.203, 15.369], [-2.629, 5.769, 15.179], [-5.911, 2.88, 15.375], [-1.055, 4.01, 15.904], [2.071, 6.64, 16.085], [0.84, 1.96, 16.666], [3.818, 4.448, 16.642], [-0.585, 6.498, 16.96], [-3.769, 3.824, 16.707], [1.218, 4.485, 17.869], [-1.949, 1.719, 17.427], [2.838, 2.625, 18.105], [5.944, 5.452, 18.012], [-1.172, 3.957, 18.396], [-4.285, 1.255, 18.546], [-2.723, 5.823, 18.688], [-5.932, 3.05, 18.614], [0.272, 2.257, 19.477], [3.58, 5.09, 19.471], [-0.091, 5.987, 19.765], [-3.196, 3.191, 19.686], [2.993, 2.44, 20.586], [6.172, 5.215, 20.585], [1.397, 4.271, 20.817], [-1.781, 1.517, 20.97], [-2.594, 5.674, 21.215], [-5.787, 2.909, 21.166], [-0.998, 3.834, 21.481], [2.186, 6.6, 21.44], [0.722, 1.854, 22.298], [3.88, 4.633, 22.301], [-0.397, 6.371, 22.529], [-3.606, 3.616, 22.528], [1.304, 4.399, 23.432], [-1.873, 1.679, 23.598], [2.879, 2.556, 23.826], [6.072, 5.337, 23.564]]}}], "notes_on_the_results": {"notes": ["the search could add or remove atoms at the chemical potentials given, as if from a reservoir, and the interface energy includes what that gained; had the two crystals been their only source, with pure elements left over, the same cells would give 1.87 J/m², or less if those elements reacted in turn"]}, "run_times": ["structure search with the learned potential PET-MAD, 2 runs (192 to 213 atoms): 958 to 1,043 s each on 16 vCPUs (AMD EPYC).", "r²SCAN relaxation in our DFT code, 2 runs (192 to 213 atoms): 283 to 348 s each on 16 vCPUs (AMD EPYC, Intel Xeon).", "r²SCAN single point in our DFT code (213 atoms): 273 s on 60 vCPUs (AMD EPYC).", "r²SCAN single point in our DFT code (192 atoms): 437 s on 16 vCPUs (AMD EPYC)."]}